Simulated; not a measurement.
{"formula": "La3InO6", "space_group": "Cmc2_1", "property": "lattice thermal conductivity", "of": {"temperature_K": 600}, "method": {"name": "the phonons' Boltzmann equation with three-phonon, four-phonon and isotope scattering, and wave-like tunnelling between branches, on forces from r²SCAN", "program": "The DFT code, phono3py 4.13 and FourPhonon 1.3, with our own scripts for the force constants", "known_error": "In our test of r²SCAN near 300 K on 7 crystals with such strongly damped phonons, it was typically a factor of 1.4 from the measured value, and mostly too low."}, "notes": ["The crystal is taken as perfectly ordered, and any mixing of its elements on one kind of site, as in a solid solution, would usually lower the conductivity, and greatly if their masses differ widely.", "The conductivity is a mean over directions, for the perfect lattice as it is at 0 K, whether or not that survives to this temperature.", "The force constants were fitted to the forces in 70 randomly displaced supercells, with Born charges found by perturbation theory with r²SCAN.", "The strongest bonds set the cubic forces' share, which says little of a loosely held atom.", "The carriers' medians are weighted by the heat that each mode carries, and that of the free path needn't be the product of the other two. These medians follow whichever modes still carry the heat, so more scattering can raise them.", "Branches are counted from the lowest at each wavevector.", "The phonons' mesh has 270 wavevectors, and a listed mode's share of the heat is that of all its equivalent wavevectors together. The modes nearest Γ also stand for the longer waves that the mesh misses, so their shares, and those of the lowest frequencies, depend on the mesh.", "Tunnelling between branches is in the conductivity, and is left out of the shares of the heat and of the medians.", "The grains' walls are taken to scatter every phonon. The values by axis within one grain have the bulk crystal's tunnelling.", "An element's sites are numbered in the order in which the structure lists them.", "Wavevectors q are in the reciprocal axes of the conventional cell.", "The remaining notes are on the crystal's structure and ground state.", "The gap in r²SCAN is typically 20 to 30% too narrow, by our tests."], "caution": "Some of these results are doubtful; see the notes after them.", "values": {"conductivity_W_per_m_K": 1.8, "conductivity_by_axis_W_per_m_K": {"a": 1.7, "b": 1.6, "c": 2.1}, "isotopically_pure_conductivity_W_per_m_K": 1.8, "conductivity_in_100_nm_grains_W_per_m_K": 1.5, "conductivity_by_axis_within_one_100_nm_grain_W_per_m_K": {"a": 1.5, "b": 1.4, "c": 1.7}, "frequency_below_which_heat_is_carried_in_100_nm_grains_cm-1": {"50%": 50, "90%": 166}, "percent_of_heat_by_the_lowest_three_branches_in_100_nm_grains": 66, "lattice_thermal_diffusivity_mm2_per_s": 0.74, "isochoric_heat_capacity_MJ_per_m3_K": 2.41, "heat_carriers": {"median_free_path_nm": 19, "median_speed_km_per_s": 2.4, "median_lifetime_ps": 5.9, "percent_of_heat_capacity_that_carries_half_the_heat": 0.49}, "frequency_below_which_heat_is_carried_cm-1": {"50%": 47, "90%": 140}, "percent_of_heat_by_frequency_cm-1": {"0 to 50": 59, "50 to 100": 23, "100 to 150": 9, "150 to 200": 3, "200 to 250": 1, "250 to 300": 1, "over 300": 4}, "percent_of_heat_by_branch": {"1": 21, "2": 31, "3": 21, "4": 5, "5": 2, "6": 1, "7 to 60": 20}, "modes_that_carry_the_most_heat": [{"branch": 3, "at": "q = (0, 0, 1/9)", "equivalent_wavevectors": 2, "frequency_cm-1": 38, "speed_km_per_s": 5.9, "lifetime_ps": 16, "percent_of_heat": 5.8}, {"branch": 2, "at": "q = (1/5, 0, 1/9)", "equivalent_wavevectors": 4, "frequency_cm-1": 29, "speed_km_per_s": 2.9, "lifetime_ps": 19, "percent_of_heat": 3.5}, {"branch": 3, "at": "q = (1/5, 0, 0)", "equivalent_wavevectors": 2, "frequency_cm-1": 38, "speed_km_per_s": 5.2, "lifetime_ps": 9.9, "percent_of_heat": 3.3}, {"branch": 2, "at": "q = (0, 1/3, 1/9)", "equivalent_wavevectors": 4, "frequency_cm-1": 35, "speed_km_per_s": 3.0, "lifetime_ps": 14, "percent_of_heat": 3.3}, {"branch": 2, "at": "q = (1/5, 1/3, 0)", "equivalent_wavevectors": 4, "frequency_cm-1": 33, "speed_km_per_s": 2.7, "lifetime_ps": 17, "percent_of_heat": 3.2}, {"branch": 3, "at": "q = (1/5, 0, 1/9)", "equivalent_wavevectors": 4, "frequency_cm-1": 50, "speed_km_per_s": 5.0, "lifetime_ps": 5.9, "percent_of_heat": 3.1}, {"branch": 1, "at": "q = (1/5, 1/3, 1/9)", "equivalent_wavevectors": 8, "frequency_cm-1": 35, "speed_km_per_s": 2.5, "lifetime_ps": 10.0, "percent_of_heat": 2.9}, {"branch": 3, "at": "q = (0, 1/3, 0)", "equivalent_wavevectors": 2, "frequency_cm-1": 49, "speed_km_per_s": 5.0, "lifetime_ps": 6.6, "percent_of_heat": 2.9}], "heat_capacity_weighted_anharmonic_linewidth_percent_of_frequency": 6.0, "cubic_forces_at_classical_thermal_displacements_percent_of_harmonic": 25, "four_phonon_percent_of_heat_carrying_phonons_scattering": 13, "tunnelling_percent_of_conductivity": 30}, "structure": {"cell": {"a": 9.466, "b": 11.902, "c": 5.842}, "sites": [["La", "4a", 0, 0.1034, 0], ["La", "8b", 0.1958, 0.3934, 0.0432], ["In", "4a", 0, 0.314, 0.5678], ["O", "4a", 0, 0.2823, 0.2256], ["O", "4a", 0, 0.4681, 0.734], ["O", "8b", 0.1594, 0.0135, 0.2732], ["O", "8b", 0.1595, 0.2365, 0.7569]], "relaxed_in": "r²SCAN", "starting_structure": "a calculated one from the Alexandria database"}, "ground_state": {"method": "r²SCAN", "program": "dft", "energy_above_hull_meV_per_atom": 29, "magnetic_order": "none"}, "notes_on_the_results": {"notes": ["The conductivity would be 11% higher without four-phonon scattering, and unchanged in the relaxation-time approximation.", "Our own correction for the longest sound waves, which phono3py's mesh samples poorly, gives 12% of the conductivity.", "Tunnelling isn't calculated again for the mean values without four-phonon scattering, with one isotope of each element and in grains, but is held at 0.54 W/(m K).", "By the fitted force constants, the lowest optical mode at Γ is 57 cm⁻¹, with 56% of its kinetic energy on La (46% on La2) and 38% on In; and the lowest mode of the waves that double the cell, at q = (1/2, 1/2, 0), is 51 cm⁻¹, with 68% of its kinetic energy on La (41% on La2 and 27% on La1), 21% on In and 11% on O.", "At 600 K its phonons are strongly damped. Heat then also shifts their frequencies, which is left out, and can change the value by a third or more.", "A separate calculation of its harmonic spectrum, by frozen waves, found no imaginary mode at its own wavevectors."]}, "run_times": {"this_property": ["Drawing of randomly displaced supercells: 2 s on 4 vCPUs (AMD EPYC).", "r²SCAN single point, 64 runs: from 9 s (80 atoms, 4 k-points) to 47 s (100 atoms, 2×2×2 k-mesh) on 16 vCPUs, summing to 20 min.", "r²SCAN single point, 10 runs: from 18 s (60 atoms, 3 k-points) to 26 s (60 atoms, 4 k-points) on 4 vCPUs (AMD EPYC), summing to 3.7 min.", "r²SCAN DFPT permittivity and Born charges with their ground state (20 atoms, 32 k-points, further k-points of its own for the field's response): 21 s on 16 vCPUs (AMD EPYC).", "phono3py and FourPhonon, phonon Boltzmann transport with three-phonon scattering and randomly sampled four-phonon processes, after a fit of force constants to given forces (20 atoms, 270 three-phonon q-points): 5.2 min on 16 vCPUs (Intel Xeon).", "Together these used 7.0 vCPU-hours."]}}